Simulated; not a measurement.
{"formula": "Cs4Mn3Cl10", "space_group": "I4/mmm", "property": "magnetic ground state among collinear orders", "method": {"name": "r²SCAN+U+rVV10 (U = 1.7 eV on Mn)", "program": "dft", "known_error": "On oxides and halides with a U in our tests, it told rightly whether a magnet has a net moment or is an antiferromagnet in 158 of 184, missed measured ordered moments by 0.3 μB on average, and gave an order to 10 of 11 that really have none. Its competing phases and elements may have used any of our builds. Put on one zero, their energies agreed within 0.13 meV per atom in nine of ten, but about one magnetic run in fifty ended in another state."}, "notes": ["The moments are spins alone, and a site's is that within a sphere whose radius is about 0.4 of its atom's shortest bond.", "A label such as Mn1 counts that element's sites, in the structure's order.", "In our tests on five chlorides and bromides, the gap in r²SCAN with a U was up to 1.5 eV too narrow."], "caution": "Some of these results are doubtful; see the notes after them.", "values": {"magnetic_order": "antiferromagnetic", "kind_of_order_is_decided_in_this_method": true, "net_moment_μB_per_formula_unit": 0.0, "site_moments_μB": {"Mn1": [4.48, -4.48], "Mn2": [4.46, -4.46]}, "list_of_orders": [{"order": "the ground state's order (spins opposed in all of the Mn1–Mn1 pairs at 5.10 Å, all of the Mn2–Mn2 pairs at 5.10 Å, all of the Mn1–Mn2 pairs at 5.13 Å and half of the Mn2–Mn2 pairs at 9.06 Å)", "energy_meV_per_magnetic_atom": -32}, {"order": "spins opposed in all of the Mn1–Mn1 pairs at 5.10 Å, all of the Mn2–Mn2 pairs at 5.10 Å, none of the Mn1–Mn2 pairs at 5.13 Å and half of the Mn2–Mn2 pairs at 9.06 Å", "energy_meV_per_magnetic_atom": -26}, {"order": "spins opposed in half of the Mn1–Mn1 pairs at 5.10 Å, half of the Mn2–Mn2 pairs at 5.10 Å, all of the Mn1–Mn2 pairs at 5.13 Å and half of the Mn2–Mn2 pairs at 9.06 Å", "energy_meV_per_magnetic_atom": -21}, {"order": "parallel spins", "energy_meV_per_magnetic_atom": 0}]}, "structure": {"cell": {"a": 5.099, "c": 37.121}, "sites": [["Cs", "4e", 0, 0, 0.2987], ["Cs", "4e", 0, 0, 0.4322], ["Mn", "2a", 0, 0, 0], ["Mn", "4e", 0, 0, 0.1381], ["Cl", "4c", 0, 0.5, 0], ["Cl", "4e", 0, 0, 0.0686], ["Cl", "4e", 0, 0, 0.2056], ["Cl", "8g", 0, 0.5, 0.1363]], "relaxed_in": "r²SCAN+U+rVV10 (U = 1.7 eV on Mn)", "starting_structure": "a calculated one from the Alexandria database"}, "ground_state": {"method": "r²SCAN+U+rVV10", "program": "dft", "energy_above_hull_meV_per_atom": 2}, "notes_on_the_results": {"notes": ["By their coarse meshes of k-points, the list's energies can be several meV off.", "Spins are opposed in all of the Mn1–Mn1 pairs at 5.10 Å and in all of the Mn2–Mn2 pairs at 5.10 Å. The pairs that Cl bridges at over 140° are Mn–Cl–Mn at 5.10 Å (177 to 180°) and 5.13 Å (180°), all opposed.", "This is the lowest state found from nine collinear starts. The list's distances and energies, per Mn, are from rougher runs with fewer k-points, on the structure relaxed from parallel spins. With the full k-points, and relaxed only where that promised a gain, this state lies 32 meV per Mn below parallel spins. Relaxing this order promised next to no gain, so its structure is the one to which the parallel start relaxed. The list leaves out further states, from −14.4 up."]}}